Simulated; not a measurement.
{"material": "amorphous Si₈₄Mg₁₆ oxynitride with 69% N", "nominal_atomic_percent": {"Mg": 6.76, "N": 39.86, "O": 17.91, "Si": 35.47}, "how_its_cells_were_made": "The learned potential PET-MAD-S 1.6 cooled 6 melts of about 100 atoms (starting temperature 3900 to 4100 K) at 85 to 91 K/ps, with its pressure corrected to DFT's, to 45% of their starting temperature, and then to 300 K in a few ps. VASP, in r²SCAN+rVV10 without spin, then relaxed each glass's atoms and volume at 0 K. Springs kept the hot anions from pairing. So fast a quench leaves more disorder than a real glass has, and the composition may really crystallise or unmix.", "cells": 6, "density": {"method": "The volume that VASP's r²SCAN+rVV10 gave after the learned potential's quench.", "known_error": "It was 4% from the measured density (root mean square) in 45 oxide glasses and dense films.", "g_per_cm3": 2.89}, "thermal_conductivity": {"method": "Calculated by the harmonic theory of Allen and Feldman, in r²SCAN+rVV10 without spin, by our plane-wave PAW DFT code. That relaxed each cell's atoms again at its volume, to 0.003 eV/Å, and found its force constants by perturbation theory, at 500 eV and Γ. They were interpolated to 4×4×4 wavevectors, with the long-ranged forces of the Born charges. A mode's diffusivity sums its couplings to the others by the heat flux, and we gave that sum's delta function a Gaussian's standard deviation of 1.6 to 1.7 meV, which is four spacings of the lower half of the modes. The modes have Bose–Einstein statistics, and the structure is frozen at every temperature. Anharmonicity, the long free paths of sound waves, any electrons' heat and a film's interfaces are left out.", "known_error": "It usually reads low, and it failed its check on films. For about 55 bulk oxide glasses at room temperature, it gave a median 0.8 of the measured value, and 0.65 to 1.1 for eight in ten. About a quarter of those were measured as diffusivities, which we multiplied by our own heat capacities. For 19 oxide and nitride films the median was 0.8 too, but that range was 0.5 to 1.6, and it predicted the changes between one laboratory's films no better than assuming none. In–Zn and In–Ga–Zn oxides read 0.45 to 0.75, and no oxide of Hf or Zr could be checked. Other temperatures are nearly unchecked, and the cold values can be much lower still, as Si₃N₄'s was at 100 K.", "numerical_tests": "In tests on three to fourteen oxide cells each, other k-points, a higher cutoff or HSE06 moved the value at 300 K by under 2%. Twice the atoms moved Al₂O₃'s by 2%, and SiO₂'s by −1 ± 8%. VASP's force constants, with our own sum, agreed within 3% in two cells.", "cautions": ["Some of these results are doubtful; see the notes after them."], "at_300_k_w_per_m_k": 1.25, "its_standard_error_over_the_cells": 0.03, "by_cell_at_300_k_w_per_m_k": {"1": 1.18, "2": 1.25, "3": 1.2, "4": 1.19, "5": 1.34, "6": 1.33}, "thermal_diffusivity_at_300_k_mm2_per_s": 0.596, "by_temperature_w_per_m_k": {"100 K": 0.477, "150 K": 0.758, "200 K": 0.97, "250 K": 1.13, "300 K": 1.25, "400 K": 1.41, "500 K": 1.51, "600 K": 1.57}, "notes_on_the_results": {"cautions": ["In cells 1, 2, 5 and 6, halving or doubling the Gaussian changes the value at 100 K by 11 to 15%."]}}, "minimum_thermal_conductivity": {"method": "Cahill and Pohl's formula, for comparison, with the speeds of sound from Voigt's averages of VASP's r²SCAN+rVV10 elastic constants. For those a learned potential proposed how the ions follow a strain.", "known_error": "For about 75 oxides and nitrides, the value at 300 K was a median 1.0 times the measured one, and 0.7 to 1.6 for eight in ten. Such cells' Young's moduli average about a fifth under the measured ones, so the speeds are probably a tenth low.", "longitudinal_and_transverse_speeds_km_per_s": [8.81, 5.1], "at_300_k_w_per_m_k": 1.5, "at_high_temperature_w_per_m_k": 2.1}, "thermodynamics": {"method": "Our harmonic sums over the same r²SCAN+rVV10 modes of our DFT code, at constant volume.", "known_error": "They weren't checked against measurements. They leave out anharmonicity, expansion, the glass transition and the configurational entropy.", "heat_capacity_j_per_g_k": {"100 K": 0.197, "150 K": 0.355, "200 K": 0.498, "250 K": 0.621, "300 K": 0.723, "400 K": 0.876, "500 K": 0.976, "600 K": 1.04}, "vibrational_entropy_at_300_k_j_per_k_and_mole_of_atoms": 11.5, "zero_point_energy_mev_per_atom": 105.0}, "vibrations": {"method": "Our sums over the same harmonic r²SCAN+rVV10 modes and Allen–Feldman diffusivities of our DFT code, with the cells pooled. A participation ratio is 1 where all atoms share a mode's energy equally.", "known_error": "They weren't checked against measurements. In four cells of various glasses, VASP's wavenumbers agreed within about 5 cm⁻¹ (root mean square). So small a cell describes the lowest band poorly, and overstates a localised mode's participation ratio.", "columns": ["per cent of the modes", "their mean diffusivity in mm²/s", "per cent of the conductivity at 300 K", "their mean participation ratio at Γ", "per cent of the infrared intensity at Γ, by the Born charges of every cell"], "by_wavenumber_per_cm": {"0 to 100": [1.7, 1.711, 8.1, 0.19, 0.2], "100 to 200": [9.3, 0.829, 21.1, 0.37, 1.2], "200 to 300": [12.4, 0.719, 22.9, 0.45, 1.8], "300 to 400": [13.6, 0.646, 20.1, 0.49, 3.8], "400 to 500": [12.3, 0.513, 12.6, 0.47, 7.8], "500 to 600": [8.8, 0.403, 6.0, 0.42, 6.7], "600 to 700": [8.0, 0.322, 3.5, 0.36, 6.8], "700 to 800": [7.8, 0.235, 2.0, 0.29, 13.6], "800 to 900": [8.4, 0.221, 1.6, 0.24, 21.7], "900 to 1000": [7.1, 0.243, 1.1, 0.2, 18.1], "1000 to 1100": [5.9, 0.261, 0.7, 0.16, 10.5], "1100 to 1200": [3.8, 0.208, 0.3, 0.1, 5.9], "1200 to 1300": [0.8, 0.093, 0.0, 0.05, 1.1], "1300 to 1400": [0.1, 0.057, 0.0, 0.02, 0.4], "1400 to 1500": [0.1, 0.026, 0.0, 0.02, 0.5]}}, "dielectric_response": {"method": "Perturbation theory in r²SCAN+rVV10 by our DFT code, on a shifted 2×2×2 mesh, with the ions' part from the harmonic modes at Γ. One soft mode can dominate that part in a cell, so these are medians over every cell.", "known_error": "These weren't themselves checked against measurements. In 356 oxide cells both constants were a median 2% above those of a method in VASP, whose static constant erred by about 25% against measured oxides. That one was 1.6 to 1.8 times too high for five of nine films with much La or Zr, and only 0.4 to 0.6 of the four highest measured constants, those of Nb₂O₅, SrTa₂O₆, LaLuO₃ and a bismuth borate.", "electronic_dielectric_constant": 3.55, "static_dielectric_constant": 8.31, "mean_born_charges_e": {"Mg": 2.11, "N": -2.32, "O": -1.99, "Si": 3.19}}, "run_times": ["r²SCAN+rVV10 relaxation, perturbation theory with a field and Allen–Feldman sums in our DFT code, 6 runs (99 to 102 atoms): 352 to 443 s each on 16 vCPUs (AMD EPYC)."]}